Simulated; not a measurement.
{"formula": "Ca2LaSbO6", "space_group": "P2_1/c", "property": "surface energy and band edges", "of": {"face": "(1 0 -1)", "termination": "O, with O at 0.25 Å, O at 0.49 Å and Ca2LaSb at 1.19 Å beneath it as cut"}, "method": {"name": "r²SCAN on a slab, with HSE06 for the band edges that are marked so", "program": "dft", "known_error": "In our tests on ten faces, ionisation energies were on average 0.4 eV off in HSE06 and 0.8 in r²SCAN, and up to 1.1 and 1.7 too low (MgO), and seven faces' affinities 0.3 and 0.4 eV off on average, and up to 0.9 and 1.2; the surface energy is untested."}, "notes": ["The band edges are the crystal's own, and leave out the face's states in the gap.", "The cut breaks 12.1 Ca–O (2.33 to 2.91 Å), 4.0 La–O (2.43 Å) and 4.0 Sb–O (1.98 Å) bonds per nm², for the two new faces together.", "The slab is bare and stoichiometric. A learned potential (PET-OMat) chose its cut and starting positions, from which r²SCAN relaxed it, with its middle held. A reconstruction may have been missed.", "The values leave out spin–orbit coupling.", "The remaining notes are on the crystal's structure and ground state.", "A real form can lie above another if it is made at high pressure or temperature. DFT can also misrank two forms, as r²SCAN puts rutile above anatase, and hcp Co above bcc.", "The gap in r²SCAN is typically 20 to 30% too narrow, by our tests."], "caution": "Some of these results are doubtful; see the notes after them.", "values": {"surface_energy_J_per_m2": 1.18, "ionisation_energy_eV": 5.86, "electron_affinity_eV": 1.56, "ionisation_energy_hse06_eV": 6.59, "electron_affinity_hse06_eV": 1.24, "gap_at_face_eV": 3.29, "filled_surface_states_above_valence_top_eV": 0.17, "empty_surface_states_below_conduction_bottom_eV": 0.83, "tensile_surface_stress_averaged_over_directions_N_per_m": 1.6, "outer_atoms_move_out_from_slab_middle_A": {"O": -0.34}}, "structure": {"cell": {"a": 5.67, "b": 5.984, "c": 10.044, "beta": 124.73}, "sites": [["Ca", "4e", 0.2497, 0.0488, 0.737], ["La", "2a", 0, 0, 0], ["Sb", "2d", 0.5, 0, 0.5], ["O", "4e", 0.1551, 0.0756, 0.278], ["O", "4e", 0.2553, 0.6708, 0.046], ["O", "4e", 0.4191, 0.2249, 0.0838]], "relaxed_in": "r²SCAN", "starting_structure": "a calculated one from the Materials Project", "slab": {"atoms": 60, "thickness_A": 17.0, "surface_cell": {"a": 5.98, "b": 8.26, "gamma": 90.0}}}, "ground_state": {"method": "r²SCAN", "program": "dft", "energy_above_hull_meV_per_atom": 64, "magnetic_order": "none"}, "notes_on_the_results": {"notes": ["The surface stress isn't converged with thickness: a thinner slab gives 1.0 N/m.", "The remaining notes are on the crystal's structure and ground state.", "The crystal lies 64 meV per atom above another structure of this formula, one from the Materials Project in space group Pc."]}, "run_times": {"this_property": ["The learned potential PET-OMat, first guess at the structure, which DFT may not use (20 atoms): 10 s on 4 vCPUs (AMD EPYC).", "The learned potential PET-OMat, screening and relaxations of candidate slabs, 3 runs (at most 128 atoms): from 2.6 min (1 face) to 18 min (15 faces) on 16 vCPUs (AMD EPYC), summing to 24 min.", "r²SCAN relaxation in a fixed cell, 6 runs (cell with vacuum): from 21 s (40 atoms, 6 k-points, 7 steps) to 47 s (60 atoms, 9 k-points, 7 steps) on 16 vCPUs (AMD EPYC), summing to 3.2 min.", "r²SCAN single point, 8 runs (cell with vacuum): from 19 s (40 atoms, 9 k-points) to 43 s (60 atoms, 16 k-points) on 16 vCPUs (AMD EPYC), summing to 3.8 min.", "r²SCAN single point, 5 runs: from 10 s (20 atoms, 48 k-points) to 45 s (40 atoms, 6 k-points, cell with vacuum) on 4 vCPUs (AMD EPYC), summing to 2.0 min.", "r²SCAN single point with band energies, 3 runs (60 atoms, cell with vacuum): from 67 s (12 k-points, bands at 29 k-points) to 1.7 min (16 k-points, bands at 38 k-points) on 16 vCPUs (AMD EPYC), summing to 4.0 min.", "r²SCAN single point with band energies, 2 runs (20 atoms, bands at 1 k-point): 8 s (24 k-points) and 8 s (30 k-points) on 4 vCPUs (AMD EPYC).", "HSE06 single point with band energies (20 atoms, 24 k-points, bands at 3 k-points): 26 s on 16 vCPUs (Intel Xeon).", "HSE06 single point, 3 runs (40 atoms, cell with vacuum): from 59 s (6 k-points) to 77 s (9 k-points) on 16 vCPUs (AMD EPYC), summing to 3.5 min.", "Together these used 11 vCPU-hours.", "These runs were for 3 cuts of its faces together."]}}